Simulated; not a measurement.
{"formula": "Nb3Ag", "space_group": "Cmmm", "property": "electric field gradients and quadrupole couplings", "method": {"name": "r²SCAN", "program": "dft", "known_error": "In our tests on 74 crystals, 83 quadrupole couplings of various elements lay typically 10% from the measured ones, and within 25% four times in five, though small ones can be far off."}, "notes": ["The gradients are for atoms at rest. Vzz is the tensor's principal value of largest size. A coupling is the size of eQVzz/h, for the isotope's tabulated quadrupole moment Q (Stone, IAEA, INDC(NDS)-0833, 2021). A site's number counts its element's sites in the structure's order."], "caution": "Some of these results are doubtful; see the notes after them.", "structure": {"cell": {"a": 3.378, "b": 4.41, "c": 9.532}, "sites": [["Nb", "2a", 0, 0, 0], ["Nb", "4l", 0, 0.5, 0.2475], ["Ag", "2d", 0, 0, 0.5]], "relaxed_in": "r²SCAN", "starting_structure": "a guess, made by putting other elements into another crystal's structure, and relaxing or resizing it with learned potentials"}, "values": {"sites": {"Nb1": {"Vzz_1e21_V_per_m2": -2.2, "asymmetry": 0.51, "Vzz_axis": "along c", "isotope": "93Nb", "quadrupole_coupling_size_MHz": 17.1, "highest_NQR_line_MHz": 2.78}, "Nb2": {"Vzz_1e21_V_per_m2": 5.07, "asymmetry": 0.31, "Vzz_axis": "along b", "isotope": "93Nb", "quadrupole_coupling_size_MHz": 39.3, "highest_NQR_line_MHz": 6.49}, "Ag": {"Vzz_1e21_V_per_m2": -5.3, "asymmetry": 0.93}}}, "ground_state": {"method": "r²SCAN", "program": "dft", "energy_above_hull_meV_per_atom": 66, "magnetic_order": "none"}, "notes_on_the_results": {"notes": ["By Löwdin's projections, Nb1's d orbitals hold 4.31 electrons, and dxy + dx²−y² − (dxz + dyz)/2 − dz² is +0.16, with z along the axis of Vzz; Nb2's d orbitals hold 4.40 electrons, and dxy + dx²−y² − (dxz + dyz)/2 − dz² is −0.16, with z along the axis of Vzz. These counts move charge from anions to cations, so they compare only between sites with like neighbours, and to about 0.03 electron. A positive imbalance makes Vzz more positive, but uneven p orbitals, which aren't counted, often outweigh it.", "At Ag, a coarser mesh of k-points may change the gradient by up to a quarter, or by 0.04 × 10²¹ V/m² where it is small.", "Where the asymmetry is near 1, Vzz's sign and axis say little."]}, "run_times": {"this_property": ["r²SCAN single point with electric field gradients, 2 runs (4 atoms): 12 s (5,760 k-points) and 21 s (13,872 k-points) on 16 vCPUs (AMD EPYC).", "r²SCAN single point (4 atoms, 3,000 k-points): 29 s on 4 vCPUs (AMD EPYC).", "Together these used 11 vCPU-minutes."]}}